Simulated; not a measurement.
{"formula": "Ni2Pt", "space_group": "Immm", "property": "band gap", "method": {"name": "HSE06, without phonons or spin–orbit coupling", "program": "dft", "known_error": "In our tests HSE06 closed several narrow gaps, of up to 0.3 eV, and an optical one of 0.75 eV. A zero can also be false where the real crystal has a lower symmetry."}, "notes": ["The remaining notes are on the crystal's structure and ground state.", "r²SCAN can give a metal moments that are too large, or that the real one lacks, and can choose the wrong order."], "structure": {"cell": {"a": 2.66, "b": 3.577, "c": 7.769}, "sites": [["Ni", "4i", 0, 0, 0.3293], ["Pt", "2a", 0, 0, 0]], "relaxed_in": "r²SCAN", "starting_structure": "a calculated one from the Alexandria database"}, "values": {"band_gap_eV": 0.0}, "ground_state": {"method": "r²SCAN", "program": "dft", "energy_above_hull_meV_per_atom": 15, "band_gap_eV": 0.0, "band_gap_with_spin_orbit_eV": 0.0, "magnetic_order": "ferromagnetic"}, "notes_on_the_results": {"notes": ["Neither spin has a gap at the Fermi level in HSE06.", "HSE06's result is from a start with a U on the d or f orbitals (but none in the result), which ends 16 meV per atom below the usual start, with no atom moved.", "The remaining notes are on the crystal's structure and ground state.", "Another structure of this formula, one from Alexandria in space group Cmcm, lies 8 meV per atom below the crystal."]}, "run_times": {"this_property": ["HSE06 single point with band energies, 2 runs (3 atoms, 384 k-points, bands at 9 k-points, spin-polarised): 2.4 to 3.0 min each on 16 vCPUs (AMD EPYC).", "HSE06 single point (3 atoms, 384 k-points, spin-polarised): 47 s on 16 vCPUs (AMD EPYC).", "Together these used 99 vCPU-minutes."]}}